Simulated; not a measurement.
{"formula": "C7H7AgO3S", "space_group": "P2_1/c", "property": "spin–orbit splittings at the band edges", "method": {"name": "r²SCAN with spin–orbit coupling", "program": "dft", "known_error": "In our tests on 11 semiconductors with no atom heavier than tellurium, r²SCAN's split-off energies were typically 5% under the measured ones (in Carrier and Wei, arXiv:cond-mat/0403409), while its gaps are usually too narrow, and its spin splittings have had only one test against measurement (Sakano et al., arXiv:1205.3005)."}, "notes": ["The bands, and so the gap, were made self-consistent with spin–orbit coupling, with no atom moved.", "The crystal has an inversion, which with time reversal keeps every level twofold, so no band's spins are split.", "Coordinates of k are in the reciprocal axes of the conventional cell.", "The remaining notes are on the crystal's structure and ground state.", "r²SCAN+rVV10 puts Cu's and Ag's filled d levels too high, so such a compound's gap is typically 0.6 to 1.1 eV too narrow, and can close."], "structure": {"cell": {"a": 15.261, "b": 5.862, "c": 8.46, "beta": 94.48}, "sites": [["Ag", "4e", 0.0354, 0.1243, 0.2983], ["H", "4e", 0.1639, 0.0837, 0.59], ["H", "4e", 0.2794, 0.5627, 0.3169], ["H", "4e", 0.2911, 0.1701, 0.0609], ["H", "4e", 0.4073, 0.6874, 0.785], ["H", "4e", 0.4255, 0.1736, 0.7778], ["H", "4e", 0.4384, 0.117, 0.9828], ["H", "4e", 0.4966, 0.1546, 0.4018], ["C", "4e", 0.2145, 0.6926, 0.956], ["C", "4e", 0.217, 0.0236, 0.5233], ["C", "4e", 0.283, 0.7299, 0.3712], ["C", "4e", 0.2894, 0.1623, 0.5064], ["C", "4e", 0.3543, 0.6283, 0.8531], ["C", "4e", 0.3585, 0.09, 0.4199], ["C", "4e", 0.434, 0.2461, 0.3951], ["O", "4e", 0.0456, 0.7154, 0.9791], ["O", "4e", 0.1154, 0.0193, 0.8388], ["O", "4e", 0.1385, 0.5081, 0.6283], ["S", "4e", 0.1226, 0.6304, 0.4782]], "relaxed_in": "r²SCAN+rVV10", "starting_structure": "a measured one from the Crystallography Open Database"}, "values": {"r²SCAN_gap_without_the_coupling_eV": 3.42, "r²SCAN_gap_with_the_coupling_eV": 3.39, "valence_top_at": "Γ", "conduction_bottom_at": "zone-boundary point k = (0.5, 0, 0)", "valence_spin_splitting_meV": 0, "valence_spin_splitting_coefficient_α_eV_Å": 0, "conduction_spin_splitting_meV": 0, "conduction_spin_splitting_coefficient_α_eV_Å": 0}, "ground_state": {"method": "r²SCAN+rVV10", "program": "dft", "energy_above_hull_meV_per_atom": 230, "magnetic_order": "none"}, "notes_on_the_results": {"notes": ["Without the coupling, neither edge is a threefold level that lies clear of the other bands, so no split-off energy is given.", "The remaining notes are on the crystal's structure and ground state.", "Its volume ends 5% smaller than in the measured structure from which it began. The calculation leaves out thermal and zero-point expansion."]}, "run_times": {"this_property": ["r²SCAN single point, 2 runs (76 atoms): 12 s (18 k-points) and 27 s (60 k-points) on 16 vCPUs (AMD EPYC).", "r²SCAN single point with band energies, 2 runs (76 atoms, 18 k-points): 16 s (bands at 10 k-points) and 19 s (bands at 42 k-points) on 16 vCPUs (AMD EPYC).", "r²SCAN+SOC single point with band energies (76 atoms, 18 k-points, with a search for the band edges over many further k-points): 37 s on 16 vCPUs (AMD EPYC).", "Together these used 30 vCPU-minutes."]}}